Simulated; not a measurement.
{"formula": "Eu4Cl9", "space_group": "C2/c", "property": "magnetic ground state among collinear orders", "method": {"name": "r²SCAN+rVV10", "program": "dft", "known_error": "On compounds whose moments are Eu's in our tests, it told rightly whether a magnet has a net moment or is an antiferromagnet in 40 of 65, gave a net moment to 25 of the 51 antiferromagnets, and gave moments to all 6 that have no magnetic order. Its competing phases and elements may have used any of our builds. Put on one zero, their energies agreed within 0.13 meV per atom in nine of ten, but about one magnetic run in fifty ended in another state."}, "notes": ["The moments are spins alone, and a site's is that within a sphere whose radius is about 0.4 of its atom's shortest bond.", "A label such as Eu1 counts that element's sites, in the structure's order.", "The polarisation is averaged over about 0.1 eV.", "Eu's filled 4f levels lie too high, and can add states of one spin at the Fermi level, so the polarisation may be far too large.", "r²SCAN puts Eu's filled 4f levels too high, which narrows the gap of a compound of divalent Eu or closes it, and its volume can be 5% too small.", "Going by its formulas, the lowest mixture of competing phases holds more trivalent Eu than the crystal does. r²SCAN binds that ion too weakly, and so puts the crystal too low against that mixture, by up to about 50 meV per atom.", "Without a U, r²SCAN+rVV10 can turn an insulating oxide or halide with moments into a metal."], "caution": "Some of these results are doubtful; see the notes after them.", "values": {"magnetic_order": "ferromagnetic", "kind_of_order_is_decided_in_this_method": false, "net_moment_μB_per_formula_unit": 27.0, "magnetisation_T": 0.94, "site_moments_μB": {"Eu1": 6.67, "Eu2": 6.66}, "spin_polarisation_at_fermi_level_percent": 100, "whole_band_gap_of_the_insulating_spin_eV": 5.92, "list_of_orders": [{"order": "parallel spins", "energy_meV_per_magnetic_atom": 0}, {"order": "spins opposed in none of the Eu1–Eu1 pairs at 4.38 Å, half of the Eu1–Eu2 pairs at 4.54 Å, none of the Eu1–Eu1 pairs at 4.55 Å, none of the Eu2–Eu2 pairs at 5.22 Å, none of the Eu1–Eu1 pairs at 5.36 Å and half of the Eu1–Eu2 pairs at 5.52 Å", "energy_meV_per_magnetic_atom": 0.6}, {"order": "spins opposed in half of the Eu1–Eu1 pairs at 4.38 Å, 1/4 of the Eu1–Eu2 pairs at 4.54 Å, half of the Eu1–Eu1 pairs at 4.55 Å, none of the Eu2–Eu2 pairs at 5.22 Å, half of the Eu1–Eu1 pairs at 5.36 Å and 1/4 of the Eu1–Eu2 pairs at 5.52 Å", "energy_meV_per_magnetic_atom": 0.7}, {"order": "spins opposed in all of the Eu1–Eu1 pairs at 4.38 Å, none of the Eu1–Eu2 pairs at 4.54 Å, all of the Eu1–Eu1 pairs at 4.55 Å, none of the Eu2–Eu2 pairs at 5.22 Å, all of the Eu1–Eu1 pairs at 5.36 Å and none of the Eu1–Eu2 pairs at 5.52 Å", "energy_meV_per_magnetic_atom": 0.7}]}, "structure": {"cell": {"a": 28.804, "b": 6.653, "c": 7.19, "beta": 102.56}, "sites": [["Eu", "8f", 0.0578, 0.234, 0.0965], ["Eu", "8f", 0.1816, 0.2232, 0.6089], ["Cl", "4e", 0, 0.9349, 0.25], ["Cl", "8f", 0.0472, 0.3681, 0.4567], ["Cl", "8f", 0.1198, 0.062, 0.858], ["Cl", "8f", 0.1491, 0.4168, 0.2493], ["Cl", "8f", 0.2409, 0.0095, 0.398]], "relaxed_in": "r²SCAN+rVV10", "starting_structure": "a calculated one from the Open Quantum Materials Database"}, "ground_state": {"method": "r²SCAN+rVV10", "program": "dft", "energy_above_hull_meV_per_atom": 0}, "notes_on_the_results": {"notes": ["By their coarse meshes of k-points, the list's energies can be several meV off.", "The crystal's relaxation began in space group Pc with 52 atoms in the primitive cell, and ended within 0.03 Å of the higher symmetry of space group C2/c.", "The magnetic order is undecided, since the lowest states are too close to rank with confidence. One of them has a net moment of 13.5 μB per formula unit, and the values are for another.", "This is the lowest state found from 82 collinear starts. The list's distances and energies, per Eu, are from rougher runs with fewer k-points, on the structure relaxed from parallel spins. With the two compared states relaxed and with the full k-points, the best other state of short period (spins opposed in all of the Eu1–Eu1 pairs at 4.38 Å, none of Eu1–Eu2 at 4.54 Å, all of Eu1–Eu1 at 4.55 Å, none of Eu2–Eu2 at 5.22 Å, all of Eu1–Eu1 at 5.36 Å and none of Eu1–Eu2 at 5.52 Å) lies 0.7 meV per Eu higher. An order that turns over less often, as with two layers up and two down, or unevenly, as with one spin in four, lies closer to parallel spins, at +0.6 meV per Eu with the full k-points, but isn't counted as the best other state. The list leaves out further states, from +1.0 up.", "The ground state's Fermi level lies less than 0.1 eV below a gap of about 2.5 eV, with 2 holes between them for every 26 atoms. It is a half-metal, with its gap in the minority spin.", "r²SCAN+rVV10 can choose the wrong magnetic order in a metal."]}}